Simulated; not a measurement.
{"formula": "InRhBr6", "space_group": "C2", "property": "Bader charges", "method": {"name": "r²SCAN+rVV10, with Bader's analysis of the density", "program": "our DFT code", "known_error": "In our tests on over 100 crystals, our DFT code's and VASP's mean charges of an element differed by 0.01 e in the median, and by about 0.3 e at most, in perchlorates, where our DFT code's match a calculation with all the electrons."}, "notes": ["A Bader charge is not an oxidation state: in a salt it's usually smaller, and in an alloy it also counts how the atoms share the space.", "Our own script averages the atoms' charges, and gives any maximum of the density on a bond between two like atoms of a non-metal or metalloid to those atoms.", "The remaining notes are on the crystal's structure and ground state.", "In our tests on compounds of Rh, Ir, Pd, Pt or Au with oxygen or a halogen, the gap in r²SCAN+rVV10 was typically 30 to 50% narrower than HSE06's, which may itself be too wide."], "values": {"mean_charges_e": {"In": 1.5, "Rh": 0.73, "Br": -0.37}, "mean_basin_volumes_Å3": {"In": 15.2, "Rh": 14.5, "Br": 33.0}}, "structure": {"cell": {"a": 6.558, "b": 11.318, "c": 6.486, "beta": 108.98}, "sites": [["In", "2a", 0, 0, 0], ["Rh", "2a", 0, 0.6665, 0], ["Br", "4c", 0.2261, 0.8217, 0.241], ["Br", "4c", 0.2328, 0.665, 0.7642], ["Br", "4c", 0.2329, 0.513, 0.2388]], "relaxed_in": "r²SCAN+rVV10", "starting_structure": "a calculated one from the Open Quantum Materials Database"}, "ground_state": {"method": "r²SCAN+rVV10", "program": "our DFT code", "energy_above_hull_meV_per_atom": 0, "magnetic_order": "none"}, "run_times": {"this_property": ["Our DFT code, r²SCAN+rVV10 single point with Bader charges (8 atoms, 192 k-points): 48 s on 4 vCPUs (Intel Xeon)."]}}